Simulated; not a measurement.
{"formula": "HfTi3Cu2", "space_group": "P4mm", "property": "relaxed structure and formation energy", "method": {"name": "r²SCAN", "program": "dft", "known_error": "On alloys and other crystals with few anions or none in our tests, it missed measured formation enthalpies by 0.05 eV per atom and volumes by 1.5% on average. Its competing phases and elements may have used any of our builds. Put on one zero, their energies agreed within 0.13 meV per atom in nine of ten, but about one magnetic run in fifty ended in another state."}, "notes": ["A learned potential took the relaxation's first steps, and DFT finished it. No distortion of lower symmetry was looked for, except any that an order of spins or orbitals brings, so the crystal may be unstable against one.", "The values with spin–orbit coupling rest on a further run, with no atom moved. All the others leave it out.", "The hull is built from a list of measured and predicted phases of these elements, in the same method. Most of those were relaxed by a learned potential and then loosely by DFT, which in a few left the potential's cell as it was.", "In our tests the cohesive energies of 22 transition metals missed by 0.4 eV per atom on average, and a compound carries its elements' errors in proportion.", "The states at the Fermi level are averaged over about 0.1 eV.", "A label such as Ti1 counts that element's sites, in the structure's order.", "The formation energy is relative to hcp Hf, ω-Ti (lower in r²SCAN than its usual form) and fcc Cu.", "Our list of phases has no other structure of this formula, so none was compared."], "structure": {"cell": {"a": 3.002, "c": 10.66}, "sites": [["Hf", "1a", 0, 0, 0], ["Ti", "1a", 0, 0, 0.3281], ["Ti", "1b", 0.5, 0.5, 0.4986], ["Ti", "1b", 0.5, 0.5, 0.8091], ["Cu", "1a", 0, 0, 0.6528], ["Cu", "1b", 0.5, 0.5, 0.1798]], "relaxed_in": "r²SCAN", "before_relaxation": {"source": "a calculated one from the Open Quantum Materials Database", "space_group": "P4mm", "cell": {"a": 3.005, "c": 10.666}, "sites": [["Hf", "1a", 0, 0, 0], ["Ti", "1a", 0, 0, 0.3315], ["Ti", "1b", 0.5, 0.5, 0.4999], ["Ti", "1b", 0.5, 0.5, 0.8122], ["Cu", "1a", 0, 0, 0.6572], ["Cu", "1b", 0.5, 0.5, 0.18]]}}, "values": {"formation_energy_eV_per_atom": -0.111, "energy_above_hull_meV_per_atom": 14, "cohesive_energy_eV_per_atom": 4.81, "band_gap_eV": 0.0, "states_at_fermi_level_per_eV_per_atom": 0.47, "unenhanced_sommerfeld_coefficient_mJ_per_K2_per_mol_of_atoms": 1.12, "density_g_per_cm3": 7.76, "volume_Å3_per_atom": 16.02, "magnetic_order": "none", "formation_energy_with_spin_orbit_eV_per_atom": -0.113, "band_gap_with_spin_orbit_eV": 0.0, "states_at_fermi_level_with_spin_orbit_per_eV_per_atom": 0.45, "dimensions_of_bonding": 3, "is_polar": true, "nearest_neighbours_Å": {"Ti–Cu": 2.65, "Hf–Cu": 2.86}, "neighbours": {"Hf": "4 Cu at 2.86 Å, 5 Ti (4 at 2.94 and 1 at 3.50 Å) and 4 Hf at 3.00 Å", "Ti1": "4 Cu at 2.65 Å, 8 Ti (4 at 2.79 and 4 at 3.00 Å) and 1 Hf at 3.50 Å [1 more Cu at 3.46 Å]", "Ti2": "4 Cu at 2.68 Å and 9 Ti (4 at 2.79, 4 at 3.00 and 1 at 3.31 Å)", "Ti3": "4 Cu at 2.70 Å, 4 Hf at 2.94 Å and 5 Ti (4 at 3.00 and 1 at 3.31 Å)", "Cu1": "8 Ti (4 at 2.68 and 4 at 2.70 Å) and 4 Cu at 3.00 Å [distorted cuboctahedron]", "Cu2": "4 Ti at 2.65 Å, 4 Hf at 2.86 Å and 4 Cu at 3.00 Å"}, "lowest_mixture_of_other_formulas": [{"formula": "Ti2Cu", "space_group": "I4/mmm", "share_of_atoms": 0.75, "formation_energy_eV_per_atom": -0.117, "structure_is_from": "the Materials Project"}, {"formula": "Hf2Cu", "space_group": "I4/mmm", "share_of_atoms": 0.25, "formation_energy_eV_per_atom": -0.153, "structure_is_from": "the Materials Project"}], "energy_above_that_mixture_meV_per_atom": 14}, "notes_on_the_results": {"notes": ["The relaxed crystal is itself among the listed phases, one from OQMD.", "No lower state came from starting with parallel or opposed spins."]}, "run_times": {"relaxation_and_ground_state": ["The learned potential PET-MAD, first guess at the structure, which DFT may not use (6 atoms): 14 s on 4 vCPUs (Intel Xeon).", "r²SCAN single point, 13 runs: from 7 s (6 atoms, 324 k-points, light settings) to 46 s (12 atoms, 200 k-points, spin-polarised, light settings) on 4 vCPUs (AMD EPYC), summing to 4.3 min.", "r²SCAN relaxation (6 atoms, 392 k-points, 6 steps): 24 s on 4 vCPUs (AMD EPYC).", "r²SCAN single point with band energies (6 atoms, 486 k-points, bands at 207 k-points): 32 s on 4 vCPUs (AMD EPYC).", "r²SCAN single point with density of states (6 atoms, 200 k-points, 1,600-point k-mesh for the density of states): 14 s on 4 vCPUs (AMD EPYC).", "r²SCAN+SOC single point with density of states (6 atoms, 200 k-points, 1,600-point k-mesh for the density of states): 20 s on 16 vCPUs (AMD EPYC).", "Together these used 28 vCPU-minutes."]}}